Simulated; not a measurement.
{"formula": "Li2O", "space_group": "Fm-3m", "property": "relaxed structure and ground state", "method": {"name": "BEEF-vdW", "program": "VASP 6.6.1", "in_general": "The crystal is relaxed with density functional theory in VASP, a plane-wave PAW code, using BEEF-vdW, a nonlocal van der Waals functional that was trained on molecules, solids and surfaces, with spin. DFT starts from a learned potential's guess (PET-MAD or PET-OMat) where that lies near the starting structure, and from the starting structure too where the guess goes far. A few collinear magnetic orders are tried wherever a moment survives, and the relaxation keeps the starting symmetry unless such an order lowers it. All this is at 0 K, for perfectly ordered crystals, without zero-point energy, spin–orbit coupling or a Hubbard U. VASP gives the energies, forces and stresses, and our own optimiser moves the atoms and the cell, with the stress corrected for the finite cutoff."}, "values": {"volume_Å3_per_atom": 8.38, "density_g_per_cm3": 1.97, "formation_energy_eV_per_atom": -1.908, "band_gap_eV": 5.23, "least_direct_gap_eV": 5.34, "magnetic_order": "none"}, "structure": {"cell": {"a": 4.65}, "sites": [["Li", "8c", 0.25, 0.25, 0.25], ["O", "4a", 0, 0, 0]], "relaxed_in": "BEEF-vdW", "starting_structure": "a measured one from the Crystallography Open Database", "before_relaxation": {"space_group": "Fm-3m", "cell": {"a": 4.614}, "sites": [["Li", "8c", 0.25, 0.25, 0.25], ["O", "4a", 0, 0, 0]]}}, "measured": ["Measured at an unlisted temperature: a = 4.614 Å (David et al., Journal of the American Chemical Society, 2007; COD 4121514). The relaxed volume is 2.4% larger."], "notes_on_the_results": {"notes": ["Relaxed Li₂O: space group Fm-3m, 3 atoms in the primitive cell, 8.38 Å³ per atom, 1.97 g/cm³", "Neighbours: Li has 4 O at 2.01 Å [LiO₄ tetrahedron]. O has 8 Li at 2.01 Å [OLi₈ cube]. The shortest Li–Li distance is 2.33 Å.", "Formation energy: −1.908 eV per atom, from bcc Li (space group Im-3m) and O₂ molecules.", "Magnetism: no moments survive from a start with parallel spins.", "Band gap (BEEF-vdW): 5.23 eV, indirect, from Γ to X. The least direct gap is 5.34 eV, at Γ."]}, "run_times": {"this_calculation": ["VASP, BEEF-vdW single point, 2 runs (3 atoms): 9 s (9×9×9 k-mesh) and 30 s (6×6×6 k-mesh, spin-polarised, light settings) on 16 vCPUs.", "The learned potential PET-OMat, finite-difference Hessian to precondition DFT's relaxation (3 atoms): 9 s on 4 vCPUs (AMD EPYC).", "VASP, BEEF-vdW relaxation (3 atoms, 6×6×6 k-mesh, 3 steps): 16 s on 16 vCPUs (Intel Xeon).", "VASP, BEEF-vdW single point with band energies (3 atoms, 7×7×7 k-mesh, bands at 90 k-points): 13 s on 16 vCPUs (Intel Xeon).", "Together these used 19 vCPU-minutes."]}}